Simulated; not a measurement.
{"formula": "CaBi2FeO6", "space_group": "R3", "property": "altermagnetism and spin splitting", "method": {"name": "r²SCAN+U (U = 2.5 eV on Fe)", "program": "dft", "known_error": "Its classing of a given order agreed with a second analysis for all 137 antiferromagnets in our tests, so it is as sure as the calculated order and structure."}, "notes": ["These values belong to the calculated collinear order, which may well not be the real one, and another order would have others.", "The values leave out spin–orbit coupling.", "The remaining notes are on the crystal's structure and ground state.", "In our tests on oxides, the gap in r²SCAN with a U missed measured ones by 0.5 eV on average, and was about as often too wide as too narrow.", "r²SCAN+U can choose the wrong magnetic order, or give one to a crystal that really has none."], "caution": "The crystal's structure or ground state is in some doubt; see the notes after the results.", "structure": {"cell": {"a": 5.705, "c": 14.841}, "sites": [["Ca", "3a", 0, 0, 0], ["Bi", "3a", 0, 0, 0.2153], ["Bi", "3a", 0, 0, 0.7224], ["Fe", "3a", 0, 0, 0.5083], ["O", "9b", 0.0001, 0.7266, 0.6071], ["O", "9b", 0.0075, 0.4047, 0.7811]], "relaxed_in": "r²SCAN+U (U = 2.5 eV on Fe)", "starting_structure": "a calculated one from the Alexandria database"}, "values": {"is_altermagnet": false, "largest_spin_moment_within_a_sphere_μB": 3.95}, "ground_state": {"method": "r²SCAN+U", "program": "dft", "energy_above_hull_meV_per_atom": 86, "magnetic_order": "antiferromagnetic", "kind_of_order_is_decided_in_this_method": false}, "notes_on_the_results": {"notes": ["In the calculated order, spins are opposed in 2/3 of the Fe–Fe pairs at 5.70 Å and in 1/3 at 5.94 Å. The real crystal's pattern can be another.", "It isn't an altermagnet, since a translation takes one spin's atoms to the other's, which makes the two spins' bands the same at every k-point. None of the orders that were searched is one.", "The remaining notes are on the crystal's structure and ground state.", "The magnetic order is undecided, since the states that were compared may fill their orbitals differently.", "In its magnetic order, a distortion strains the crystal by up to 0.4% and shifts atoms by up to 0.03 Å, which is averaged out in the structure that is given."]}}